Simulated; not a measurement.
{"formula": "Sc3NiSn2", "space_group": "Pnma", "property": "Mössbauer parameters", "of": {"nucleus": "119Sn"}, "method": {"name": "r²SCAN", "program": "dft", "known_error": "In our tests its isomer shifts missed 27 measured ones by 0.12 mm/s on average, and its splittings were typically a quarter off, and too large for tin(II)."}, "notes": ["The parameters are for atoms at rest. Velocities are for the γ ray of 23.87 keV. The splitting has the sign of eQVzz, for the excited level's tabulated quadrupole moment Q of −132 mb (Stone, IAEA, INDC(NDS)-0833, 2021). A site's number counts its element's sites in the structure's order.", "The hyperfine field rests on the calculated magnetic order, leaves out its orbital and dipolar parts, and isn't given as a value. At Sb in Pd₂MnSb it was 15% too large (Phys. Rev. C 13, OSTI 7362589).", "The isomer shift is against CaSnO₃ or SnO₂, from the density at the nucleus by a straight line that is fitted to the measured shifts of 27 sites. How well it ranks similar crystals hasn't been tested.", "Spin–orbit coupling is left out, which can move the gradients at and beside Sn. In our tests it moved some heavy elements' by next to nothing, and Bi's in Bi₂Se₃ by over half.", "The gradients are those of the magnetic state, whose order, uneven filling of the orbitals or slight distortion can give a site a gradient or an asymmetry that the structure's symmetry forbids."], "caution": "The crystal's structure or ground state is in some doubt; see the notes after the results.", "structure": {"cell": {"a": 11.392, "b": 4.313, "c": 10.345}, "sites": [["Sc", "4c", 0.0564, 0.25, 0.1431], ["Sc", "4c", 0.2381, 0.25, 0.7982], ["Sc", "4c", 0.3569, 0.25, 0.0678], ["Ni", "4c", 0.1116, 0.25, 0.3995], ["Sn", "4c", 0.0006, 0.25, 0.6701], ["Sn", "4c", 0.321, 0.25, 0.5002]], "relaxed_in": "r²SCAN", "starting_structure": "a calculated one from the Alexandria database"}, "values": {"sites": {"Sn1": {"isomer_shift_mm_per_s": 1.69, "quadrupole_splitting_mm_per_s": -0.61, "Vzz_1e21_V_per_m2": 7.25, "asymmetry": 0.22, "Vzz_axis": "at 84° to its shortest bond (to Ni)", "contact_hyperfine_field_T": null}, "Sn2": {"isomer_shift_mm_per_s": 1.73, "quadrupole_splitting_mm_per_s": -0.64, "Vzz_1e21_V_per_m2": 7.28, "asymmetry": 0.64, "Vzz_axis": "at 59° to its shortest bond (to Ni)", "contact_hyperfine_field_T": null}}, "mean_isomer_shift_mm_per_s": 1.71}, "ground_state": {"method": "r²SCAN", "program": "dft", "energy_above_hull_meV_per_atom": 41, "magnetic_order": "ferromagnetic", "kind_of_order_is_decided_in_this_method": false}, "notes_on_the_results": {"notes": ["At Sn1 the calculation gives a contact hyperfine field of −1.3 T, counted as positive along the crystal's net spin moment.", "At Sn2 the calculation gives a contact hyperfine field of +0.8 T, counted as positive along the crystal's net spin moment.", "By Löwdin's projections, Sn1's valence shell holds 1.42 s and 3.52 p electrons, of which the p orbital along the axis of Vzz holds 1.14 electrons, and the two across it 1.19 each on average; Sn2's valence shell holds 1.44 s and 3.53 p electrons, of which the p orbital along the axis of Vzz holds 1.14 electrons, and the two across it 1.20 each on average. These counts move charge from anions to cations, so they compare only between sites with like neighbours, and to about 0.03 electron. In our tests an imbalance of under 0.2 electron followed the gradient poorly. In a few test crystals an s electron was worth about +3.6 mm/s of shift, and a p electron −0.4.", "The remaining notes are on the crystal's structure and ground state.", "The magnetic order is undecided, since the lowest states are too close to rank with confidence. DFT often gives a metal weak moments that the real one lacks, so this one's may not be real."]}, "run_times": {"this_property": ["r²SCAN single point with electric field gradients, 2 runs (24 atoms, spin-polarised): 64 s (192 k-points) and 1.8 min (400 k-points) on 16 vCPUs (AMD EPYC).", "r²SCAN single point (24 atoms, 192 k-points, spin-polarised): 3.2 min on 16 vCPUs (AMD EPYC).", "Together these used 98 vCPU-minutes."]}}